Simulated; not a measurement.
{"material": "amorphous SiO₂/largely crystalline HfO₂ with an oxide layer of 50% Ta and 50% Zr, at 10.9×10¹⁴ cations/cm²", "family": "thinner and thicker dipole layers between amorphous silica and largely crystalline hafnia", "design": {"dopant": "Ta", "codopant": "Zr", "share": 50, "cations": 12}, "added_cations_1e14_per_cm2": {"Ta": 5.44, "Zr": 5.44}, "method": "Learned potentials made this structure. NEP89 quenched the two films, and PET-MAD relaxed them, and then, with every mass set to 25 u, melted the middle of the stack at 5000 K, held it at 3200 K for 4.5 ps, cooled it to 1400 K in 9 ps and then to 100 K, and relaxed it. r²SCAN at 500 eV (PAW, Γ point, dipole correction) then relaxed it for up to 12 steps, towards 0.12 eV/Å. Atoms tagged 0 stayed where the potentials put them, and those tagged 2 moved as one body. The undoped stacks' and crystalline oxides' values were calculated beforehand in the DFT code, with the same PAW files. A threshold shift is the vacuum step of a blank, which is the same stack with a layer of HfO₂, less this stack's. The blank's layer has as many cations as this one. What HSE06 adds to the blank is taken from a blank with eight. No cell was tested for whether bonds still join the silica to the hafnia.", "check_against_measurements": "At this dose the method failed its check. With La, Al and Y, mean shifts from the blank were 0.37 V off, where predicting no shift gives 0.29, though the three came out in the measured order. From the stack with no layer, which wasn't the check's zero, they were 0.20 V off. The measured values were interpolated or scaled from other doses, and the other elements and quantities are unchecked at this one. Measured with Ta alone, in other stacks: about +0.1 V from a cap of unknown dose (Sato et al., VLSI Symposium 2008). No measured shift was compared for Zr.", "limits": "There is no silicon channel, gate metal or fixed charge, and the layer was put at the interface by hand. The potentials have no explicit long-range electrostatics. PET-MAD's energies favour large dipoles more than r²SCAN's do, so it probably exaggerates differences between layers. The slab's free faces can set its gap. The melt's height is fixed by an assumed volume for each oxide, which the added thickness mostly repeats.", "note": "This is one small glass. Its step scatters from glass to glass by 0.6 to 1.2 V, depending on the layer, so only the mean of many is a prediction. A state's shares are as the DFT code divides it among the atoms, and another division would give other shares.", "zero_of_the_shifts": "The blank only adds HfO₂ to HfO₂, which should shift nothing, yet its vacuum step lies 0.41 ± 0.05 V from that of the stack with no layer, for an unknown cause. So the zero of these shifts is unsure by about that much, and those from the blank were mostly more negative than the measured ones. This layer's mean shift is negative from the blank and positive from the stack with no layer, so the calculation doesn't show which way it moves a threshold.", "threshold_shift_of_all_cells_V": {"mean": -0.177, "standard_error": 0.065, "cells": 128, "mean_from_the_stack_with_no_layer": 0.232}, "r2SCAN": {"vacuum_step_hafnia_less_silica_eV": -0.827, "slab_gap_eV": 3.851, "highest_filled_state_shares": {"O": 0.94, "Si": 0.0, "Hf": 0.06, "Ta": 0.0, "Zr": 0.0}, "lowest_empty_state_shares": {"O": 0.35, "Si": 0.0, "Hf": 0.11, "Ta": 0.37, "Zr": 0.16}, "threshold_shift_V": -0.625, "largest_force_left_eV_per_angstrom": 0.11, "dopants": {"Ta": {"effective_coordination_number": 4.68, "oxygen_bond_angstrom": 1.924, "share_of_its_oxygens_on_Si": 0.17, "share_of_its_oxygens_on_Hf": 0.52}, "Zr": {"effective_coordination_number": 5.19, "oxygen_bond_angstrom": 2.073, "share_of_its_oxygens_on_Si": 0.42, "share_of_its_oxygens_on_Hf": 0.27}}, "Si_O_Si_bridges": 41, "oxygens_on_one_Si": 14, "O_O_bonds": 0}, "structure_from_the_learned_potentials": {"cell_angstrom": [10.5, 10.5, 31.0], "elements": "O Si O Si O O Si Si O Si O Si O O O O Si O O O O Si Si O O O Si O O O O O Si O O O O Si O O O O Si O O Si Si Si O O O Si O O Si O O O O O O Si Si O O O O O Si Si Si Si O O O O O Hf O Hf O Hf O O O O Hf O O O Hf O O O Hf Hf O O O O O Hf O O O Hf O O O O O Hf Hf Hf Hf Hf Hf O O Hf O O O O Hf Hf O Hf O O Hf O Hf O O O O Hf Hf Hf O O O O Ta O O O O O O Zr O O O Zr O Zr Ta O Zr O O Zr Zr O O O O O O Ta O O O Ta O O O O O Ta Ta", "tags": "110001111000001110101000011001101010100010010100000011001001111111111100121211121111221212211211111221221222122112122122212212122222111122121211111111111111111111111111111111111111111", "positions_angstrom": [[1.612, 9.957, 12.754], [6.59, 2.397, 11.263], [5.775, 4.204, 5.6], [0.482, 7.724, 6.243], [7.397, 4.171, 7.61], [2.888, 3.855, 10.072], [5.437, 10.283, 10.905], [2.062, 8.314, 12.617], [6.397, 3.707, 12.149], [7.151, 4.893, 6.163], [1.87, 5.605, 8.479], [2.647, 4.184, 8.489], [4.549, 8.046, 6.501], [10.038, 4.964, 7.475], [6.834, 2.634, 9.674], [5.716, 6.38, 11.194], [6.558, 6.425, 9.813], [0.224, 9.252, 5.699], [7.642, 5.211, 10.049], [6.677, 8.81, 7.614], [5.41, 1.308, 11.44], [1.114, 0.074, 6.152], [10.056, 5.0, 5.844], [2.691, 8.866, 8.404], [0.391, 0.531, 7.52], [1.298, 4.261, 12.235], [2.439, 3.328, 11.537], [0.072, 7.45, 7.819], [1.223, 1.496, 5.37], [10.192, 5.869, 9.992], [10.407, 1.173, 12.186], [8.544, 4.627, 5.339], [2.716, 9.223, 9.938], [0.797, 4.043, 5.363], [2.1, 1.772, 11.208], [3.434, 2.932, 5.654], [6.72, 10.096, 9.927], [5.918, 7.465, 7.132], [4.088, 4.281, 7.754], [10.306, 6.548, 5.361], [0.873, 7.296, 12.903], [8.363, 1.619, 7.705], [0.286, 5.98, 8.499], [9.528, 3.462, 10.79], [2.669, 10.062, 6.205], [3.43, 2.119, 13.966], [9.507, 0.617, 8.327], [7.537, 9.067, 8.96], [5.611, 6.534, 8.425], [2.092, 7.518, 6.191], [8.942, 9.605, 8.432], [4.738, 3.371, 6.557], [7.92, 1.61, 11.782], [9.768, 1.15, 9.815], [7.131, 2.637, 8.094], [1.788, 3.089, 7.617], [4.001, 3.008, 15.191], [5.706, 2.26, 7.328], [6.842, 6.506, 6.195], [2.065, 5.594, 14.668], [4.055, 10.093, 10.112], [9.348, 1.912, 11.159], [10.018, 8.446, 16.454], [7.61, 7.681, 9.767], [3.608, 3.074, 12.658], [2.657, 8.098, 11.108], [5.406, 9.26, 12.175], [1.34, 10.065, 10.197], [1.232, 0.481, 11.505], [9.066, 5.018, 10.801], [1.808, 2.898, 5.979], [3.081, 8.616, 6.839], [1.774, 3.484, 17.842], [2.053, 9.031, 25.657], [7.224, 8.738, 19.553], [5.553, 9.028, 25.653], [9.012, 7.855, 21.566], [2.088, 3.87, 15.871], [9.158, 3.76, 18.011], [3.804, 2.631, 25.219], [9.026, 2.755, 20.941], [3.889, 1.718, 21.561], [5.664, 0.115, 21.96], [3.51, 5.416, 19.69], [3.806, 4.101, 23.828], [7.305, 4.099, 23.837], [4.088, 6.583, 21.409], [2.062, 6.588, 25.601], [9.288, 10.201, 18.967], [0.303, 4.104, 23.84], [7.302, 2.626, 25.223], [3.594, 5.056, 16.566], [4.058, 0.433, 19.974], [9.052, 6.587, 25.608], [0.148, 6.374, 21.584], [0.353, 1.377, 21.572], [9.547, 7.392, 15.284], [8.538, 6.241, 19.634], [2.116, 5.761, 21.919], [2.057, 3.779, 25.649], [7.307, 1.374, 23.637], [9.22, 8.263, 19.605], [3.811, 6.629, 23.643], [0.295, 1.378, 23.642], [8.905, 5.308, 22.001], [5.556, 5.218, 24.125], [0.301, 9.349, 23.843], [7.306, 6.627, 23.646], [0.29, 4.833, 20.153], [3.802, 9.349, 23.836], [9.051, 3.778, 25.657], [2.107, 3.933, 19.909], [4.8, 1.414, 18.36], [3.804, 7.88, 25.23], [2.072, 8.242, 18.789], [0.303, 7.882, 25.236], [9.053, 5.219, 24.133], [3.674, 8.214, 20.071], [5.554, 1.335, 25.589], [7.303, 7.879, 25.233], [3.802, 1.374, 23.637], [9.106, 0.403, 21.977], [7.305, 9.346, 23.838], [5.554, 6.585, 25.602], [5.448, 9.392, 20.346], [0.302, 2.631, 25.227], [2.152, 2.884, 21.619], [5.554, 10.463, 24.12], [0.305, 6.63, 23.651], [9.051, 9.03, 25.661], [2.052, 10.466, 24.126], [5.55, 3.777, 25.65], [7.229, 6.648, 21.462], [1.954, 0.283, 21.985], [5.645, 7.995, 21.793], [7.415, 4.039, 15.207], [2.051, 1.339, 25.594], [9.051, 10.466, 24.126], [7.298, 1.675, 21.513], [2.056, 5.22, 24.127], [5.612, 2.638, 21.821], [9.049, 1.336, 25.6], [0.728, 7.74, 20.246], [5.582, 5.404, 22.095], [8.874, 4.294, 19.724], [6.808, 0.96, 19.652], [1.572, 10.085, 18.554], [7.325, 7.376, 13.507], [1.851, 2.05, 14.401], [6.951, 4.037, 19.837], [5.913, 5.578, 17.444], [3.557, 6.814, 15.5], [8.948, 5.425, 12.386], [3.148, 1.314, 17.257], [0.49, 9.569, 15.824], [8.946, 3.031, 16.01], [5.014, 8.257, 15.432], [5.566, 4.277, 15.92], [8.146, 8.669, 14.51], [9.159, 1.727, 14.531], [0.182, 0.598, 14.493], [5.793, 6.356, 19.92], [2.665, 7.619, 17.045], [0.348, 5.466, 13.531], [6.524, 5.582, 12.844], [0.055, 4.205, 15.223], [0.262, 1.645, 16.51], [5.186, 5.626, 14.335], [7.91, 1.466, 17.041], [10.455, 7.851, 17.878], [5.589, 3.107, 17.633], [7.643, 10.49, 18.054], [0.884, 1.992, 19.647], [5.714, 10.179, 17.823], [4.058, 0.621, 14.026], [4.982, 9.471, 14.025], [4.044, 2.979, 19.662], [9.368, 9.624, 13.604], [3.254, 8.197, 13.717], [6.715, 9.993, 14.508], [8.442, 9.146, 16.579], [1.4, 1.345, 17.942], [5.35, 4.74, 19.014]]}, "structure_after_r2SCAN": {"cell_angstrom": [10.5, 10.5, 31.0], "elements": "O Si O Si O O Si Si O Si O Si O O O O Si O O O O Si Si O O O Si O O O O O Si O O O O Si O O O O Si O O Si Si Si O O O Si O O Si O O O O O O Si Si O O O O O Si Si Si Si O O O O O Hf O Hf O Hf O O O O Hf O O O Hf O O O Hf Hf O O O O O Hf O O O Hf O O O O O Hf Hf Hf Hf Hf Hf O O Hf O O O O Hf Hf O Hf O O Hf O Hf O O O O Hf Hf Hf O O O O Ta O O O O O O Zr O O O Zr O Zr Ta O Zr O O Zr Zr O O O O O O Ta O O O Ta O O O O O Ta Ta", "tags": "110001111000001110101000011001101010100010010100000011001001111111111100121211121111221212211211111221221222122112122122212212122222111122121211111111111111111111111111111111111111111", "positions_angstrom": [[1.705, 10.101, 12.725], [6.638, 2.461, 11.268], [5.775, 4.204, 5.6], [0.482, 7.724, 6.243], [7.397, 4.171, 7.61], [2.951, 3.925, 10.056], [5.473, 10.368, 10.85], [2.152, 8.47, 12.603], [6.477, 3.776, 12.146], [7.151, 4.893, 6.163], [1.87, 5.605, 8.479], [2.647, 4.184, 8.489], [4.549, 8.046, 6.501], [10.038, 4.964, 7.475], [6.862, 2.67, 9.672], [5.752, 6.405, 11.202], [6.563, 6.431, 9.813], [0.224, 9.252, 5.699], [7.672, 5.236, 10.041], [6.677, 8.81, 7.614], [5.451, 1.377, 11.423], [1.114, 0.074, 6.152], [10.056, 5.0, 5.844], [2.691, 8.866, 8.404], [0.391, 0.531, 7.52], [1.375, 4.386, 12.204], [2.519, 3.448, 11.533], [0.072, 7.45, 7.819], [1.223, 1.496, 5.37], [10.212, 5.917, 9.994], [10.491, 1.292, 12.135], [8.544, 4.627, 5.339], [2.773, 9.331, 9.903], [0.797, 4.043, 5.363], [2.204, 1.885, 11.222], [3.434, 2.932, 5.654], [6.766, 10.149, 9.899], [5.918, 7.465, 7.132], [4.088, 4.281, 7.754], [10.306, 6.548, 5.361], [0.942, 7.471, 12.852], [8.363, 1.619, 7.705], [0.286, 5.98, 8.499], [9.564, 3.51, 10.754], [2.669, 10.062, 6.205], [3.552, 2.274, 13.922], [9.507, 0.617, 8.327], [7.537, 9.067, 8.96], [5.611, 6.534, 8.425], [2.092, 7.518, 6.191], [8.942, 9.605, 8.432], [4.738, 3.371, 6.557], [7.965, 1.656, 11.773], [9.78, 1.173, 9.8], [7.131, 2.637, 8.094], [1.788, 3.089, 7.617], [4.14, 3.187, 15.116], [5.706, 2.26, 7.328], [6.842, 6.506, 6.195], [2.197, 5.774, 14.586], [4.119, 10.202, 10.0], [9.38, 1.964, 11.132], [10.141, 8.63, 16.338], [7.605, 7.692, 9.768], [3.723, 3.23, 12.612], [2.748, 8.242, 11.099], [5.426, 9.335, 12.102], [1.418, 10.201, 10.16], [1.319, 0.606, 11.474], [9.097, 5.059, 10.795], [1.808, 2.898, 5.979], [3.081, 8.616, 6.839], [1.894, 3.705, 17.738], [2.233, 9.209, 25.488], [7.384, 9.001, 19.36], [5.733, 9.207, 25.484], [9.147, 8.056, 21.422], [2.23, 4.063, 15.788], [9.291, 3.98, 17.869], [3.984, 2.809, 25.05], [9.173, 2.964, 20.776], [4.101, 1.932, 21.412], [5.84, 0.32, 21.783], [3.668, 5.647, 19.538], [3.986, 4.279, 23.659], [7.485, 4.278, 23.668], [4.256, 6.8, 21.264], [2.242, 6.766, 25.432], [9.456, 10.449, 18.8], [0.483, 4.282, 23.671], [7.482, 2.805, 25.054], [3.736, 5.226, 16.484], [4.237, 0.648, 19.818], [9.232, 6.765, 25.439], [0.313, 6.586, 21.422], [0.545, 1.538, 21.419], [9.667, 7.552, 15.194], [8.706, 6.481, 19.485], [2.283, 5.934, 21.737], [2.237, 3.958, 25.48], [7.487, 1.552, 23.468], [9.361, 8.505, 19.479], [3.991, 6.807, 23.474], [0.476, 1.556, 23.473], [9.085, 5.496, 21.821], [5.736, 5.396, 23.956], [0.481, 9.527, 23.674], [7.486, 6.805, 23.477], [0.459, 5.073, 19.971], [3.982, 9.527, 23.667], [9.231, 3.956, 25.488], [2.274, 4.153, 19.804], [4.932, 1.631, 18.206], [3.984, 8.058, 25.06], [2.219, 8.461, 18.689], [0.483, 8.06, 25.067], [9.233, 5.397, 23.964], [3.828, 8.435, 19.943], [5.734, 1.513, 25.42], [7.483, 8.057, 25.064], [3.982, 1.552, 23.468], [9.283, 0.584, 21.801], [7.485, 9.524, 23.669], [5.735, 6.763, 25.433], [5.602, 9.578, 20.185], [0.482, 2.809, 25.058], [2.336, 3.063, 21.485], [5.734, 10.641, 23.951], [0.485, 6.808, 23.482], [9.231, 9.208, 25.492], [2.232, 10.644, 23.956], [5.731, 3.955, 25.48], [7.391, 6.822, 21.302], [2.12, 0.437, 21.812], [5.83, 8.204, 21.64], [7.543, 4.304, 15.026], [2.231, 1.517, 25.424], [9.232, 10.645, 23.957], [7.483, 1.859, 21.359], [2.236, 5.398, 23.958], [5.815, 2.85, 21.662], [9.229, 1.514, 25.431], [0.876, 8.001, 20.138], [5.736, 5.6, 21.914], [9.044, 4.519, 19.592], [6.975, 1.215, 19.473], [1.747, 10.297, 18.419], [7.452, 7.523, 13.384], [1.97, 2.215, 14.33], [7.114, 4.334, 19.708], [6.047, 5.807, 17.289], [3.702, 6.995, 15.424], [9.013, 5.491, 12.368], [3.258, 1.565, 17.129], [0.625, 9.744, 15.713], [9.055, 3.257, 15.881], [5.177, 8.414, 15.362], [5.704, 4.461, 15.821], [8.26, 8.819, 14.403], [9.284, 1.962, 14.397], [0.282, 0.791, 14.422], [5.934, 6.622, 19.748], [2.807, 7.797, 16.962], [0.455, 5.639, 13.492], [6.672, 5.67, 12.838], [0.186, 4.402, 15.155], [0.359, 1.84, 16.396], [5.292, 5.807, 14.265], [8.038, 1.691, 16.863], [10.592, 8.058, 17.767], [5.777, 3.323, 17.522], [7.788, 10.729, 17.913], [1.045, 2.223, 19.526], [5.856, 10.422, 17.647], [4.184, 0.784, 13.991], [5.099, 9.624, 13.96], [4.213, 3.212, 19.523], [9.477, 9.792, 13.522], [3.335, 8.371, 13.706], [6.842, 10.164, 14.362], [8.576, 9.343, 16.45], [1.51, 1.558, 17.825], [5.498, 4.981, 18.876]]}, "run_times": ["melt and quench of 2 cells with the learned potential PET-MAD, 64 runs (183 atoms): 2,191 to 5,471 s each on 4 vCPUs (AMD EPYC, Intel Xeon).", "r²SCAN relaxation, 128 runs (183 atoms): 156 to 1,100 s each on 16 vCPUs (AMD EPYC, Intel Xeon).", "HSE06 single point, 4 runs (183 atoms): 549 to 808 s each on 16 vCPUs (AMD EPYC)."]}